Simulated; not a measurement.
{"formula": "ZnBeTe2", "space_group": "Pmn2_1", "property": "point defect", "of": {"defect": "Te vacancy", "site": ["Te", "2a", 0, 0.1013, 0.3837]}, "method": {"name": "HSE06 supercell at one k-point, with the atoms held where r²SCAN+rVV10 left them after a search in PBEsol, and corrected for its size", "program": "VASP 6.6.1, with our DFT code for the band gap and the permittivities, and pydefect 0.10.1 for the correction", "known_error": "Seven anion vacancies' levels were 0.5 eV from measured ones on average."}, "notes": ["Charges from +2 to −4 were calculated, in a supercell of 48 atoms whose images lie 9.9 Å apart. There, at one mean-value k-point, away from Γ, VASP relaxed 24 defect structures with PBEsol, and then, with r²SCAN+rVV10, the best at each charge that the defect held. A relaxation stops, often at its first step in the second functional, once it is predicted to gain under 4 meV more in the first or 8 meV in the second, and that gain is counted. One that runs out of steps may have up to 50 meV left. The size correction (after Kumagai and Oba) uses a static permittivity of 9.0 to 9.3 by axis. Of two sites it is on the one that is lowest at a charge of +2, by 0.39 eV in PBEsol. Its other charges were started only there, and on another site its levels may differ.", "The remaining notes are on the crystal's structure and ground state.", "The gap in r²SCAN+rVV10 is typically 20 to 30% too narrow, by our tests.", "With spin–orbit coupling a gap in r²SCAN+rVV10 is usually too narrow, so it needn't be nearer the real one than the gap without."], "caution": "Some of these results are doubtful; see the notes after them.", "structure": {"cell": {"a": 4.121, "b": 7.19, "c": 6.796}, "sites": [["Zn", "2a", 0, 0.0901, 0], ["Be", "2a", 0, 0.4222, 0.4972], ["Te", "2a", 0, 0.1013, 0.3837], ["Te", "2a", 0, 0.4316, 0.8623]], "relaxed_in": "r²SCAN+rVV10", "starting_structure": "a calculated one from the Alexandria database"}, "values": {"host_band_gap_eV": 2.57, "stable_charges": [2, 0, -2], "further_charges_may_be_stable": true, "transition_levels": [{"charges": "+2/0", "above_valence_band_eV": 0.5, "below_conduction_band_eV": 2.07}, {"charges": "0/-2", "above_valence_band_eV": 1.71, "below_conduction_band_eV": 0.86}]}, "ground_state": {"method": "r²SCAN+rVV10", "program": "our DFT code", "energy_above_hull_meV_per_atom": 24, "magnetic_order": "none"}, "notes_on_the_results": {"notes": ["VASP then ran HSE06 on seven of the defect's structures and on the perfect cell, with the atoms held. Those are the states that were stable in r²SCAN or might become so, and the hybrid hasn't tested any other charge. The valence-band top is the perfect cell's highest level, moved by r²SCAN's step from its k-point to the true top, and the gap of 2.6 eV is HSE06's by our DFT code. These values leave out spin–orbit coupling, which narrows the ground state's gap by 0.25 eV.", "The study in r²SCAN has these doubts. A charge more negative than −2 would be unusual for this defect, and isn't counted. Its last electrons may be trapped on the host's atoms beside it. With the Fermi level at the conduction-band bottom, Zn on Te's site and a distant vacancy of Zn together cost 1.1 eV less, so there this vacancy may turn into such a pair. Whether a charge more negative than −2 is stable isn't known, since that turns on an energy that this method can't give. The hybrid ran only on its structures, so a level beside a charge of −3 isn't settled here either.", "As the Fermi level rises through the gap, the defect's charge goes from +2 to 0, then −2. (+2/0) lies 0.50 eV above the valence-band top and 2.07 eV below the conduction-band bottom. It takes more than one electron at once (negative U), and there the charge +1 lies 0.44 eV higher. (0/−2) lies 1.71 eV above the valence-band top and 0.86 eV below the conduction-band bottom. It takes more than one electron at once (negative U), and there the charge −1 lies 0.15 eV higher.", "Counting from the valence-band top, the study from r²SCAN+rVV10's energies, in the same gap, has (+2/0) at 0.34 eV; (0/−2) at 1.61 eV; (−2/−3) at 2.53 eV. Not all of that study's levels are settled.", "At a charge of +2, its nearest Be (at first 2.43 Å away) moves about 0.55 Å outwards, and its 3 nearest Zn (at first 2.60 Å away) move about 0.5 Å outwards. At a charge of 0, its nearest Be (at first 2.43 Å away) moves about 0.5 Å outwards, and its 3 nearest Zn (at first 2.60 Å away) move about 0.7 Å inwards. At a charge of −2, one Zn atom nearby moves 2.6 Å, into the empty site, and then has 1 Be at 2.19 Å and 2 Zn at 2.54 Å.", "At a charge of −2 it has in effect become Zn on Te's site beside a vacancy of Zn. No barrier to that change was calculated, so a plain vacancy may persist, with other levels. Only the nearest neighbours are listed, so longer bonds may be left out.", "HSE06 often makes so wide a gap too narrow, by a few tenths of an eV or, in the widest, by over 2 eV, so levels may lie further from one edge or both than is given, and one just inside the true gap may be missed."]}, "run_times": {"this_property": ["Our DFT code, r²SCAN single point, 2 runs (8 atoms): 4 s (54 k-points) and 10 s (180 k-points) on 4 vCPUs (AMD EPYC).", "Our DFT code, r²SCAN single point with band energies, 4 runs (8 atoms, 54 k-points): from 6 s (bands at 7 k-points) to 14 s (bands at 78 k-points) on 4 vCPUs (AMD EPYC), summing to 34 s.", "Our DFT code, HSE06 single point with band energies (8 atoms, 54 k-points, bands at 3 k-points): 48 s on 16 vCPUs (AMD EPYC).", "Our DFT code, r²SCAN single point with band energies (8 atoms, 108 k-points, bands at 4 k-points): 16 s on 4 vCPUs (AMD EPYC).", "Our DFT code, r²SCAN DFPT Γ-point phonons, permittivity and Born charges with their ground state (8 atoms, 72 k-points, further k-points of its own for the field's response): 38 s on 16 vCPUs (AMD EPYC).", "pydefect, finite-size charge corrections, 32 runs: 2 to 3 s each on 4 vCPUs, summing to 65 s.", "Its runs, timed or not, include those on the perfect crystal, and the semilocal search for the defect's structures."]}}